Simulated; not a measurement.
{"formula": "AgAlTe2", "space_group": "I-42d", "property": "point defect", "of": {"defect": "Al vacancy"}, "method": {"name": "HSE06 supercell at one k-point, with the atoms held where r²SCAN+rVV10 left them after a search in PBEsol, and corrected for its size", "program": "VASP 6.6.1, with our DFT code for the band gap and the permittivities, and pydefect 0.10.1 for the correction", "known_error": "This sort of defect wasn't checked systematically, but donors' levels deeper than 0.1 eV were 0.3 eV from measured ones on average, and anion vacancies' 0.5 eV."}, "notes": ["Charges from +3 to −3 were calculated, in a supercell of 48 atoms whose images lie 11.7 Å apart. There, at one mean-value k-point, away from Γ, VASP relaxed 39 defect structures with PBEsol, and then, with r²SCAN+rVV10, the best at each charge that the defect held. A relaxation stops, often at its first step in the second functional, once it is predicted to gain under 4 meV more in the first or 8 meV in the second, and that gain is counted. One that runs out of steps may have up to 50 meV left. The size correction (after Kumagai and Oba) uses a static permittivity of 9.3 to 9.4 by axis.", "At a charge of −1 or above, the vacancy's holes can bond the anions around it in many ways. So further starting structures brought those anions together, or moved one towards the empty site. The most promising new structures, if any, were also relaxed in r²SCAN+rVV10, and count where it finds them clearly lower. A still lower one isn't ruled out.", "Each charge's spin was chosen at a k-point that splits degenerate levels, and in PBEsol unless another came close there, so a higher one may be the true one.", "The remaining notes are on the crystal's structure and ground state.", "r²SCAN+rVV10 puts Cu's and Ag's filled d levels too high, so such a compound's gap is typically 0.6 to 1.1 eV too narrow, and can close.", "With spin–orbit coupling a gap in r²SCAN+rVV10 is usually too narrow, so it needn't be nearer the real one than the gap without."], "caution": "Some of these results are doubtful; see the notes after them.", "structure": {"cell": {"a": 6.344, "c": 12.019}, "sites": [["Ag", "4a", 0, 0, 0], ["Al", "4b", 0, 0, 0.5], ["Te", "8d", 0.2706, 0.25, 0.125]], "relaxed_in": "r²SCAN+rVV10", "starting_structure": "a measured one from the Crystallography Open Database"}, "values": {"host_band_gap_eV": 2.12, "stable_charges": [0, -1, -2, -3], "transition_levels": [{"charges": "0/-1", "above_valence_band_eV": 0.73, "below_conduction_band_eV": 1.38}, {"charges": "-1/-2", "above_valence_band_eV": null, "below_conduction_band_eV": null}, {"charges": "-2/-3", "above_valence_band_eV": 1.2, "below_conduction_band_eV": 0.91}]}, "ground_state": {"method": "r²SCAN+rVV10", "program": "our DFT code", "energy_above_hull_meV_per_atom": 0, "magnetic_order": "none"}, "notes_on_the_results": {"notes": ["VASP then ran HSE06 on eight of the defect's structures and on the perfect cell, with the atoms held. Those are the states that were stable in r²SCAN or might become so, and the hybrid hasn't tested any other charge. The valence-band top is the perfect cell's highest level, moved by r²SCAN's step from its k-point to the true top, and the gap of 2.1 eV is HSE06's by our DFT code. These values leave out spin–orbit coupling, which narrows the ground state's gap by 0.16 eV.", "A hybrid can put a charge's structures and spins in another order than r²SCAN+rVV10 does, and tends to favour bonds between anions. So any other one that r²SCAN+rVV10 had relaxed was to be repeated too, if by r²SCAN+rVV10's differences of energy it would come within 0.2 eV of being stable in HSE06, or within 0.8 eV where it has more such bonds than r²SCAN+rVV10's choice. That added two runs, at a charge of +1 and −1, but none of them changes the stable states.", "As the Fermi level rises through the gap, the defect's charge goes from 0 to −1, then −2, then −3. (0/−1) lies 0.73 eV above the valence-band top and 1.38 eV below the conduction-band bottom. (−2/−3) lies 1.20 eV above the valence-band top and 0.91 eV below the conduction-band bottom. No positive state was found to be stable in the gap (though the crossing (+1/0) lies only 0.12 eV inside the valence band).", "At a charge of −3, its 4 nearest Te (at first 2.62 Å away) move about 0.2 Å inwards. At a charge of −2, with one unpaired electron and 52% of the atoms' spin on two Te, its 4 nearest Te (at first 2.62 Å away) move about 0.2 Å inwards. At a charge of −1, with two unpaired electrons and 58% of the atoms' spin on four Te, its 4 nearest Te (at first 2.62 Å away) move about 0.2 Å inwards. At a charge of 0, with one unpaired electron and 58% of the atoms' spin on two Te, its 4 nearest Te (at first 2.62 Å away) move by 0.1 to 0.6 Å inwards, and two Te have formed a bond of 2.88 Å.", "At a charge of +3, HSE06 leaves a force of 0.7 eV/Å, net of any in the perfect cell, on an atom of a localised state that misses being stable by 0.31 eV, so that state might gain up to some tenths of an eV by relaxing.", "The charge −1 is stable by only 0.01 eV, which is within this method's error, so it may not be stable at all.", "Separate calculations, on this crystal or similar ones, suggest that, at a charge of −2, the vacancy may have a lower structure than this search found, in which an atom of another element has left its own site for the empty one. So the values that this is estimated to change most aren't given, and others may be off by some tenths of an eV. The other values and notes are for the structures that were found, which may persist behind a barrier that wasn't calculated."]}, "run_times": {"this_property": ["Our DFT code, r²SCAN single point, 2 runs (8 atoms): 4 s (36 k-points) and 7 s (147 k-points) on 4 vCPUs (AMD EPYC).", "Our DFT code, r²SCAN single point with band energies, 3 runs (8 atoms): from 6 s (36 k-points, bands at 3 k-points) to 15 s (36 k-points, bands at 49 k-points) on 4 vCPUs (AMD EPYC), summing to 27 s.", "Our DFT code, HSE06 single point with band energies (8 atoms, 75 k-points, bands at 4 k-points): 1.8 min on 16 vCPUs (AMD EPYC).", "Our DFT code, r²SCAN DFPT Γ-point phonons, permittivity and Born charges with their ground state (8 atoms, 75 k-points, 6×6×6 k-mesh for the density and further k-points of its own for the field's response): 60 s on 16 vCPUs (AMD EPYC).", "pydefect, finite-size charge corrections, 61 runs: 2 to 3 s each on 4 vCPUs, summing to 2.1 min.", "Its runs, timed or not, include those on the perfect crystal, and the semilocal search for the defect's structures."]}}